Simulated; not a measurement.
{"property": "XPS core-level shifts at a defect", "host": "bixbyite In₂O₃", "formula": "In2O3", "space_group": "Ia-3", "defect": "Al on a site of In next to Zr on a site of In", "symbol": "Al_In–Zr_In(+1)", "charge": 1, "series": ["Core-level shifts of Al in bixbyite In₂O₃", "Core-level shifts of Zr in bixbyite In₂O₃", "Core-level shifts of the host's atoms around a guest on a site of In next to Zr on a site of In in bixbyite In₂O₃"], "method": "Every value is calculated by DFT, and not measured, in the plane-wave PAW program VASP 6.6.1. The cell has 160 sites, on a lattice from r²SCAN in our DFT code, with one mean-value k-point, a cutoff of 410 eV and the PAW files Al_GW, In_d, O and Zr_sv. The start is the lowest state of this charge in an earlier search of many sites, shapes and spins, in r²SCAN and HSE06. Its relaxation is in the meta-GGA r²SCAN, as a closed shell. That state's bonds, charges and core levels are used to choose at most three atoms, within 5.5 Å of the defect. On that structure, r²SCAN, the screened hybrid HSE06 and the GGA PBEsol give each one's binding energy as the difference of two total energies (ΔSCF), without and with a whole core hole. Its electron leaves the cell, the valence electrons relax, and the atoms and the other core electrons are held. The hole has no spin, and there is no spin–orbit coupling. Such an energy holds a constant of the PAW file, so only its shift is given, from a reference in the same supercell. Our own code aligns each cell with the perfect one by its far atoms' core levels, and takes out the potential of a charged defect's images, as Kumagai and Oba's point charges (Phys. Rev. B 89, 195205) in the crystal's calculated static permittivity. Bader charges are from critic2, with the smooth valence density summed in the whole density's basins, so they can differ from all-electron ones. The warm-ups start from neutral atoms' density, which in a charged cell draws a harmless warning from VASP's mixer (BRMIX).", "definitions": "A positive shift is to a higher binding energy. It's that between two peaks of one sample, with one Fermi level, in the limit of few defects. A defect that moves the Fermi level also moves all the peaks together, which isn't counted. A charged defect's own potential is counted, with no screening by free carriers or by a nearby defect of the other sign. The initial-state part is from the Kohn–Sham core level in the ground state, and the screening part is the rest, which is negative where the electrons screen the hole better than at the reference. The final state is the one that an SCF with a closed shell reached, and there are no satellites, widths or intensities. Few atoms lie beside a dilute defect, so a shift doesn't show that its peak could be seen. A small v is a vacancy.", "lab_check": "This method missed its lab check, whose mark was a mean miss of 25%. On 36 shifts of a host's atom with one or two known bonds changed, r²SCAN's mean miss was 0.63 eV, or 56% of the measured shifts' mean size (59% in HSE06 and 52% in PBEsol). Of the 34 that were measured at 0.3 eV or more, it gave 33 the right sign and 1 almost no shift, but it gave the smaller shift of Si–H in silicon the wrong sign. All are lines of O, C, Si, Ge or As, so no metal's line was checked, and none was measured at a lone defect in a bulk crystal. They are of the same bond at a surface, at an interface or in a film, where its strain, screening and charge differ. Our shift was too large in 13 of the 14 where our defect was charged (mostly O–H), and too small in 15 of the 22 where it was neutral. On 6 shifts between two forms of a guest, mostly in heavily doped or implanted samples, r²SCAN's mean miss was 2.55 eV (89%), with every sign right. Most of that miss is from two shifts in SiO₂ between forms of opposite charge, which it made about 2.5 times too large.", "known_error": "In our tests in r²SCAN, a cell about twice as large moved 35 shifts at 16 charged defects by a mean 0.02 eV (1.5% of their mean size) and at most 0.08, and 12 shifts at 6 neutral ones by a mean 0.04 eV (6%) and at most 0.15, at a deep defect in silicon. A cutoff of 600 eV with harder PAW files for the light elements moved 20 shifts by a mean 0.01 eV (0.7%). Like atoms' core levels in the perfect cells differ by up to 0.04 eV, and mostly by under 0.01, so a shift of under 0.1 eV means little. Searching 61 defects again, with three times the random moves, found a lower state at 7 of their 183 stable charges (4%).", "notes": ["In our tests on a few gas molecules, the frozen core of this PAW file for Al put two Al 2p shifts a mean 0.15 eV (12%) off all-electron ΔSCF's in PySCF."], "lines": [{"line": "Al 2p", "atom": "Al1", "which": "the defect's own Al", "neighbours_in_r²SCAN": "6 O at 1.96 to 2.03 Å", "Bader_charge_in_r²SCAN_e": 2.52, "against": "the line of Al_In(0) in the same crystal", "shift_eV": {"r²SCAN": 0.34, "HSE06": 0.34, "PBEsol": 0.33}, "agreement_between_methods": "The three methods agree on the sign. They span 0.01 eV, or 3% of their mean size.", "parts_in_r²SCAN_eV": {"initial_state": 0.33, "screening": 0.01}, "alignment_and_images_included_in_r²SCAN_eV": 0.28, "reference_sites_in_r²SCAN": [{"neighbours": "6 O at 1.98 to 1.99 Å", "Bader_charge_e": 2.52}]}, {"line": "Zr 3d", "atom": "Zr2", "which": "the defect's own Zr", "neighbours_in_r²SCAN": "6 O at 2.07 to 2.21 Å", "Bader_charge_in_r²SCAN_e": 2.64, "against": "the line of Zr_In(+1) in the same crystal", "shift_eV": {"r²SCAN": -0.02, "HSE06": -0.02, "PBEsol": -0.01}, "agreement_between_methods": "The three methods agree that it's within 0.1 eV of zero. They span 0.01 eV.", "parts_in_r²SCAN_eV": {"initial_state": 0.0, "screening": -0.02}, "alignment_and_images_included_in_r²SCAN_eV": -0.09, "reference_sites_in_r²SCAN": [{"neighbours": "6 O at 2.07 to 2.19 Å", "Bader_charge_e": 2.64}]}, {"line": "O 1s", "atom": "O8", "which": "the O whose bonds the defect changes most, or one of several such, which is on or near a site of its own, 2.0 Å from the nearest part of the defect", "neighbours_in_r²SCAN": "1 Al at 2.03 Å, 1 Zr at 2.08 Å and 2 In at 2.30 to 2.32 Å", "Bader_charge_in_r²SCAN_e": -1.4, "against": "the line of O in the perfect crystal", "shift_eV": {"r²SCAN": 0.39, "HSE06": 0.38, "PBEsol": 0.37}, "agreement_between_methods": "The three methods agree on the sign. They span 0.02 eV, or 5% of their mean size.", "parts_in_r²SCAN_eV": {"initial_state": 0.25, "screening": 0.14}, "alignment_and_images_included_in_r²SCAN_eV": 0.21, "reference_sites_in_r²SCAN": [{"neighbours": "4 In at 2.13 to 2.23 Å", "Bader_charge_e": -1.29}]}], "structure_in_r²SCAN": {"shape": "One Al lies on a 6-fold site of In, with 6 O at 1.96 to 2.03 Å. One Zr lies on a 6-fold site of In, with 6 O at 2.07 to 2.21 Å. Those two atoms are 3.81 Å apart. The site of In that holds Al is of kind 1 of 2, which has 6 O at 2.18 Å in the perfect crystal. The site of In that holds Zr is of kind 2 of 2, which has 6 O at 2.13 to 2.23 Å in the perfect crystal.", "largest_force_eV_per_Å": 0.03, "triplet_above_the_closed_shell_at_this_structure_and_k_point_eV": 2.35, "nearest_and_most_shifted_atoms": {"columns": "atom, x, y and z (Å from the defect's middle), Bader charge (e), and initial-state shift (eV; Al 2p, In 3d, O 1s and Zr 3d) from its own site in the perfect crystal, or for one of the defect's own atoms from its reference", "rows": ["Al1 1.257 1.432 -0.002 +2.52 +0.33", "Zr2 -1.257 -1.432 0.003 +2.64 +0.00", "O3 2.542 2.682 -0.806 -1.38 +0.03", "O4 0.430 2.687 1.277 -1.38 +0.09", "O5 -0.015 2.236 -1.284 -1.38 +0.06", "O6 2.491 0.599 1.299 -1.38 +0.12", "O7 2.063 0.121 -1.257 -1.37 +0.09", "O8 -0.087 0.113 0.767 -1.40 +0.25", "O9 -2.379 0.050 -0.898 -1.32 +0.41", "O10 0.224 -2.186 -1.276 -1.31 +0.53", "O11 -2.773 -2.152 1.285 -1.31 +0.46", "O12 -0.105 -2.620 1.429 -1.32 +0.39", "O13 -2.450 -2.647 -1.400 -1.32 +0.35", "In14 1.220 3.912 -2.134 +1.92 +0.24", "In15 3.394 1.454 -2.480 +1.92 +0.24", "In16 -1.237 3.565 0.041 +1.92 +0.29", "In17 1.310 -1.060 2.169 +1.92 +0.41", "In18 1.264 -3.663 0.023 +1.94 +0.47", "In19 -3.839 -3.668 0.001 +1.94 +0.42", "O20 0.289 0.003 3.683 -1.28 +0.43", "O21 2.666 -2.280 0.964 -1.28 +0.42"]}, "references": {"Al_In(0)": "One Al lies on a 6-fold site of In, with 6 O at 1.98 to 1.99 Å. The site of In that holds Al is of kind 1 of 2, which has 6 O at 2.18 Å in the perfect crystal.", "Zr_In(+1)": "One Zr lies on a 6-fold site of In, with 6 O at 2.07 to 2.19 Å. The site of In that holds Zr is of kind 2 of 2, which has 6 O at 2.13 to 2.23 Å in the perfect crystal."}, "primitive_cell_Å": ["5.0785 5.0785 5.0785", "5.0785 -5.0785 -5.0785", "-5.0785 5.0785 -5.0785"], "supercell_matrix": [[-1, 1, 0], [-1, -1, -2], [-1, -2, -1]], "nearest_image_Å": 14.4}, "run_times": ["r²SCAN relaxation in VASP, with core levels and a triplet's single point, 3 runs (160 atoms): 764 to 989 s each on 16 vCPUs (AMD EPYC, Intel Xeon).", "r²SCAN relaxation of the perfect cell in VASP, with core levels and Bader charges (160 atoms): 545 s on 16 vCPUs (AMD EPYC).", "r²SCAN single point in VASP, and its Bader charges in critic2, 4 runs (160 atoms): 366 to 965 s each on 16 vCPUs (AMD EPYC).", "r²SCAN single points without a core hole and with each, in VASP, from a semilocal warm-up, 4 runs (160 atoms): 1,042 to 2,096 s each on 16 vCPUs (AMD EPYC).", "HSE06 single point without a core hole, in VASP, from a semilocal warm-up, 4 runs (160 atoms): 1,614 to 2,532 s each on 16 vCPUs (AMD EPYC, Intel Xeon).", "HSE06 single point with a core hole, in VASP, from a semilocal warm-up, 6 runs (160 atoms): 1,923 to 4,071 s each on 16 vCPUs (AMD EPYC, Intel Xeon).", "PBEsol single points without a core hole and with each, in VASP, from a semilocal warm-up, 4 runs (160 atoms): 446 to 1,290 s each on 16 vCPUs (AMD EPYC, Intel Xeon).", "PBEsol single point without a core hole, in VASP, from a semilocal warm-up (160 atoms): 215 s on 16 vCPUs (AMD EPYC)."]}